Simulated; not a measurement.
{"formula": "SrIn2O4", "space_group": "Pnma", "property": "relaxed structure and ground state", "method": {"name": "B3LYP", "program": "dft", "in_general": "The crystal is relaxed with density functional theory in a plane-wave PAW code, using B3LYP, a hybrid functional that was fitted to molecules, with a fifth of exact exchange, with spin. DFT starts from a learned potential's guess (PET-MAD or PET-OMat) where that lies near the starting structure, and from the starting structure too where the guess goes far. A few collinear magnetic orders are tried wherever a moment survives, and the relaxation keeps the starting symmetry unless such an order lowers it. All this is at 0 K, for perfectly ordered crystals, without zero-point energy, spin–orbit coupling, a Hubbard U or long-range dispersion forces. Here r²SCAN relaxes each crystal first and searches its magnetic orders. B3LYP then relaxes it again on a coarser k-mesh, and its energy is corrected to the usual mesh by the change that r²SCAN shows between the two. In HSE06, where we tested it, that leaves an error of about 2 meV per atom in an insulator, and up to 20 in a metal. Where both functionals give a crystal no moments and a gap of over 0.15 eV, and r²SCAN shows that the coarser mesh displaces its structure, that is corrected in the same way."}, "structure": {"cell": {"a": 9.96, "b": 3.303, "c": 11.624}, "sites": [["Sr", "4c", 0.2438, 0.25, 0.152], ["In", "4c", 0.0682, 0.25, 0.3881], ["In", "4c", 0.0819, 0.25, 0.8939], ["O", "4c", 0.081, 0.25, 0.5733], ["O", "4c", 0.2943, 0.25, 0.8339], ["O", "4c", 0.3806, 0.25, 0.5218], ["O", "4c", 0.4753, 0.25, 0.2828]], "relaxed_in": "B3LYP", "starting_structure": "a measured one from the Crystallography Open Database", "before_relaxation": {"space_group": "Pnma", "cell": {"a": 9.809, "b": 3.265, "c": 11.449}, "sites": [["Sr", "4c", 0.2447, 0.25, 0.1528], ["In", "4c", 0.0708, 0.25, 0.3889], ["In", "4c", 0.0804, 0.25, 0.8936], ["O", "4c", 0.083, 0.25, 0.571], ["O", "4c", 0.296, 0.25, 0.827], ["O", "4c", 0.379, 0.25, 0.519], ["O", "4c", 0.477, 0.25, 0.278]]}}, "values": {"volume_Å3_per_atom": 13.66, "density_g_per_cm3": 6.62, "formation_energy_eV_per_atom": -2.099, "band_gap_eV": 3.61, "least_direct_gap_eV": 3.67, "magnetic_order": "none"}, "measured": ["Measured at an unlisted temperature: a = 9.809 Å, b = 3.265 Å and c = 11.449 Å (Zeitschrift für anorganische und allgemeine Chemie, 1973; COD 2002261). The relaxed volume is 4.3% larger. In the measured cell, the relaxed fractional coordinates put every atom within 0.09 Å of its measured place."], "notes_on_the_results": {"notes": ["Relaxed SrIn₂O₄: space group Pnma, 28 atoms in the primitive cell, 13.66 Å³ per atom, 6.62 g/cm³", "Neighbours: Sr has 8 O at 2.56 to 2.78 Å. In1 and In2 have 6 O at 2.16 to 2.27 Å [InO₆ octahedron, angles 81 to 104°]. O1, O2 and O3 have 3 In at 2.16 to 2.27 Å and 2 Sr at 2.56 to 2.71 Å. O4 has 3 In (2 at 2.17 and 1 at 2.19 Å) and 2 Sr at 2.76 and 2.78 Å. The shortest Sr–In distance is 3.25 Å, Sr–Sr 3.30 Å and In–In 3.30 Å.", "Formation energy: −2.099 eV per atom, from fcc Sr (space group Fm-3m), tetragonal In (space group I4/mmm) and O₂ molecules.", "Magnetism: no moments.", "r²SCAN had relaxed the crystal to 13.29 Å³ per atom.", "Band gap (B3LYP): 3.61 eV, indirect, from a point near k = (0, 0.2, 0.41) to Γ. The least direct gap is 3.67 eV, at Γ. On this structure r²SCAN's gap is 2.42 eV, and its least direct gap is 2.49 eV. Here k is in the reciprocal axes of the conventional cell."]}, "run_times": {"this_calculation": ["r²SCAN single point, 2 runs (28 atoms): 6 s (24 k-points, spin-polarised) and 16 s (108 k-points) on 16 vCPUs.", "r²SCAN single point, 2 runs (28 atoms): 7 s (12 k-points) and 46 s (108 k-points) on 4 vCPUs.", "r²SCAN relaxation (28 atoms, 24 k-points, 4 steps): 37 s on 4 vCPUs (Intel Xeon Platinum 8175M).", "B3LYP relaxation (28 atoms, 12 k-points, 6 steps): 5.6 min on 16 vCPUs (Intel Xeon).", "r²SCAN single point with band energies, 2 runs (28 atoms, 24 k-points): 9 s (bands at 37 k-points) and 25 s (bands at 71 k-points) on 16 vCPUs.", "r²SCAN single point with band energies (28 atoms, 24 k-points, bands at 10 k-points): 15 s on 4 vCPUs (AMD EPYC).", "B3LYP single point with band energies (28 atoms, 24 k-points, bands at 4 k-points): 44 s on 16 vCPUs (AMD EPYC).", "Together these used 2.0 vCPU-hours."]}}